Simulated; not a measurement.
{"formula": "TaSi2", "space_group": "I4/mmm", "property": "relaxed structure and formation energy", "method": {"name": "r²SCAN", "program": "dft", "known_error": "On alloys and other crystals with few anions or none in our tests, it missed measured formation enthalpies by 0.05 eV per atom and volumes by 1.5% on average. Its competing phases and elements may have used one too. Put on one zero, their energies agreed within 0.13 meV per atom in nine of ten, but about one magnetic run in fifty ended in another state."}, "notes": ["A learned potential took the relaxation's first steps, and DFT finished it. No distortion of lower symmetry was looked for, except any that an order of spins or orbitals brings, so the crystal may be unstable against one.", "The values with spin–orbit coupling rest on a further run, with no atom moved. All the others leave it out.", "The hull is built from a list of measured and predicted phases of these elements, in the same method. Most of those were relaxed by a learned potential and then loosely by DFT, which in a few left the potential's cell as it was.", "In our tests the cohesive energies of 22 transition metals missed by 0.4 eV per atom on average, and a compound carries its elements' errors in proportion.", "The states at the Fermi level are averaged over about 0.1 eV.", "The formation energy is relative to bcc Ta and diamond Si."], "values": {"formation_energy_eV_per_atom": -0.378, "energy_above_hull_meV_per_atom": 82, "cohesive_energy_eV_per_atom": 6.14, "band_gap_eV": 0.0, "states_at_fermi_level_per_eV_per_atom": 0.26, "unenhanced_sommerfeld_coefficient_mJ_per_K2_per_mol_of_atoms": 0.61, "density_g_per_cm3": 9.05, "volume_Å3_per_atom": 14.5, "magnetic_order": "none", "formation_energy_with_spin_orbit_eV_per_atom": -0.377, "band_gap_with_spin_orbit_eV": 0.0, "states_at_fermi_level_with_spin_orbit_per_eV_per_atom": 0.25, "dimensions_of_bonding": 3, "is_polar": false, "nearest_neighbours_Å": {"Si–Si": 2.67, "Ta–Si": 2.69}, "neighbours": {"Ta": "10 Si (8 at 2.69 and 2 at 2.70 Å) and 4 Ta at 3.27 Å", "Si": "5 Si (4 at 2.67 and 1 at 2.74 Å) and 5 Ta (4 at 2.69 and 1 at 2.70 Å)"}, "lowest_mixture_of_other_formulas": [{"formula": "Ta5Si3", "space_group": "I4/mcm", "share_of_atoms": 0.533, "formation_energy_eV_per_atom": -0.669, "structure_is_from": "the Materials Project"}, {"formula": "Si", "share_of_atoms": 0.467}], "energy_above_that_mixture_meV_per_atom": -22}, "measured": ["Measured on TaSi2 (P6222): Sommerfeld coefficient 1.07 mJ/(K²·mol of atoms) (low-temperature specific heat).", "Measured on TaSi2 (P6422): band gap 0 eV (a metal, no gap).", "Measured on TaSi2 (P6222): band gap 0 eV (a metal, no gap).", "Measured on TaSi2 (P6222): density 9.14 g/cm³ (given as specific gravity).", "Measured on TaSi2 (hexagonal, P6222): density 9.14 g/cm³ (theoretical density).", "Measured on TaSi2 (P6222): density 9.08 g/cm³.", "Measured on TaSi2 (P6222): formation enthalpy -0.4118 eV/atom (298 K).", "Measured on TaSi2 (P6222): formation enthalpy -119.3 kJ/mol (298 K).", "Measured on TaSi2 (P6222): formation enthalpy -28 kcal/mol (298 K).", "Measured on TaSi2 (P6422): volume 14.47 Å³/atom (diffraction)."], "structure": {"cell": {"a": 3.267, "c": 8.153}, "sites": [["Ta", "2a", 0, 0, 0], ["Si", "4e", 0, 0, 0.3317]], "relaxed_in": "r²SCAN", "before_relaxation": {"source": "a calculated one from the Alexandria database", "space_group": "I4/mmm", "cell": {"a": 3.284, "c": 8.206}, "sites": [["Ta", "2a", 0, 0, 0], ["Si", "4e", 0, 0, 0.3314]]}}, "notes_on_the_results": {"notes": ["The crystal lies 82 meV per atom above another structure of this formula, a measured one (COD 1532207) in space group P6_422. That structure has a formation energy of −0.460 eV per atom and 14.4 Å³ per atom, and is listed with 9 atoms in its primitive cell. On its own mesh of k-points, that structure's gap is zero in r²SCAN.", "No lower state came from starting with parallel spins."]}, "run_times": {"relaxation_and_ground_state": ["The learned potential PET-MAD, first guess at the structure, which DFT may not use (3 atoms): 13 s on 4 vCPUs (AMD EPYC).", "r²SCAN single point, 4 runs (3 atoms): from 5 s (200 k-points, spin-polarised) to 6 s (864 k-points, spin-polarised, light settings) on 4 vCPUs (AMD EPYC), summing to 22 s.", "r²SCAN relaxation (3 atoms, 864 k-points, 6 steps): 5 s on 4 vCPUs (AMD EPYC).", "r²SCAN relaxation (3 atoms, 4,800 k-points, 6 steps): 8 s on 16 vCPUs (AMD EPYC).", "r²SCAN single point with band energies (3 atoms, 972 k-points, bands at 387 k-points): 7 s on 4 vCPUs (AMD EPYC).", "r²SCAN single point with density of states (3 atoms, 3,087 k-points): 7 s on 4 vCPUs (AMD EPYC).", "r²SCAN+SOC single point with density of states (3 atoms, 3,087 k-points): 7 s on 16 vCPUs (AMD EPYC).", "Together these used 7.6 vCPU-minutes."]}}